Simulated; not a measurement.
{"formula": "Ce3CuS6", "space_group": "Cmc2_1", "property": "magnetic ordering temperature, exchange couplings and magnons", "method": {"name": "r²SCAN fit to collinear orders' energies, with a classical Monte Carlo", "program": "The DFT code and UppASD 6.0.2", "known_error": "Our tests had too few crystals with such spins to give its error."}, "notes": ["These values belong to the calculated collinear order, which may well not be the real one, and another order would have others.", "The couplings are from the energies of collinear orders, with the relaxed crystal held. 14 runs were made, in cells of up to 40 atoms. The k-meshes have 24 to 48 points.", "The Curie–Weiss temperature is much rougher than an ordering temperature, and can have the wrong sign where couplings compete.", "With the same couplings, quantum spins S would have mean-field and Curie–Weiss temperatures (S + 1)/S times as large as these classical ones.", "An element's sites are numbered as they come in the structure.", "The remaining notes are on the crystal's structure and ground state.", "r²SCAN leaves the 4f electron of trivalent Ce at the Fermi level, which can make an insulator a metal. A partly filled 4f shell has several states in r²SCAN, and a calculation can end in one that is up to 0.1 eV per atom above the lowest.", "Beside the open 4f shell of trivalent Ce, Eu or Yb, the gap in r²SCAN usually opens at the 4f levels, and was 4 to 8 times too narrow in our tests on five oxides.", "r²SCAN can choose the wrong magnetic order, or give one to a crystal that really has none."], "caution": "The crystal's structure or ground state is in some doubt; see the notes after the results.", "structure": {"cell": {"a": 10.829, "b": 13.308, "c": 6.466}, "sites": [["Ce", "4a", 0, 0.1108, 0], ["Ce", "8b", 0.1775, 0.396, 0.0856], ["Cu", "4a", 0, 0.302, 0.6357], ["S", "4a", 0, 0.2753, 0.2794], ["S", "4a", 0, 0.4634, 0.7724], ["S", "8b", 0.1597, 0.0265, 0.2914], ["S", "8b", 0.1663, 0.2325, 0.8058]], "relaxed_in": "r²SCAN", "starting_structure": "a calculated one from the Alexandria database"}, "values": {"neel_temperature_K": null}, "ground_state": {"method": "r²SCAN", "program": "dft", "energy_above_hull_meV_per_atom": 27, "magnetic_order": "antiferromagnetic", "kind_of_order_is_decided_in_this_method": false}, "notes_on_the_results": {"notes": ["Because of the f moments of Ce, none of the figures below is given as a value.", "They are fitted to E = −Σ J e·e over pairs of unit vectors, so a positive J favours parallel spins. There are 7 couplings, out to 7.0 Å, which take in those of longer bonds. Of the couplings, 3 are too small to tell from none, and taken as none. The fit misses the energies by 0.09 meV per spin, where those energies span 20 meV per spin. The spins are Ce2 0.5 μB, by the orders' net moments. Spin–orbit coupling is left out, and the functional describes the f moments of Ce badly, so what follows may be far from the truth.", "The chief couplings in meV, each with the first atom's number of such neighbours and how their spins lie: Ce2–Ce2 +18.1 (1 at 3.84 Å, parallel), +0.26 (2 at 4.26 Å, opposed), −0.19 (2 at 5.29 Å, opposed), −0.6 (2 at 5.73 Å, opposed).", "All of one atom's couplings add up to: Ce2 +19.1 meV. In such a sum each counts as positive where it favours this order. In the model, parallel spins lie 1.1 meV per spin above this order, with the structure held.", "In the model this order is stable against every small turn, so no spiral, canting or other order lies lower.", "In a classical Monte Carlo (UppASD) it orders at 5.0 K, against 74 K in mean field. The Curie–Weiss temperature is +66 K for these classical spins.", "Magnons, by UppASD's linear spin-wave theory without anisotropy: their band is 149 meV wide, and long waves travel at 2.1 km/s.", "The remaining notes are on the crystal's structure and ground state.", "The magnetic order is undecided, since the lowest states are too close to rank with confidence."]}, "run_times": {"this_property": ["r²SCAN single point, 14 runs (spin-polarised): from 19 s (20 atoms, 48 k-points) to 2.6 min (40 atoms, 3×3×3 k-mesh) on 16 vCPUs, summing to 15 min.", "UppASD, classical Heisenberg Monte Carlo temperature scan with the model's ground state and spin waves (4 spins and 14 couplings per cell, supercells of some thousands of spins): 15 s on 16 vCPUs (AMD EPYC).", "Together these used 4.0 vCPU-hours."]}}